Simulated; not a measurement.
{"series": "4 layers of GaSe", "what_changes": "the stacking", "about": "These values are gathered from the members' own records, and the series may have further members that aren't given here. A pair of members is compared in the methods that have both. The methods disagree on it if two put it in opposite orders, each by more than any stated margin, and it's otherwise too close to tell if one is within that margin. Signs are counted likewise. A percentage is null where the mean size is within the margin. Agreement between methods doesn't show that they're right.", "quantities": [{"quantity": "the potential's step, in mV", "methods_and_checks": ["Plane-wave PAW DFT in VASP, for free-standing layers with static nuclei, each in its method's own structure. Any values in HSE06 or the RPA are instead single points on the r²SCAN+rVV10 structures. Each layer's type of structure is assumed, and it may never have been made in that form. A stacking's letters are its planes' sites from the bottom, with capitals for the anions and a space between layers. A step is the electrostatic potential in the vacuum above less that below. r²SCAN+rVV10's steps are 10% off measured ones in bilayers and 20% in thicker stacks, for BN and dichalcogenides. It puts MoS₂'s above those of WS₂, MoSe₂ and WSe₂, where the one study of all four puts it lowest. Binding energies and gaps weren't checked against measurements. "], "members": [{"member": "AbbA BaaB AbbA BaaB", "r²SCAN+rVV10": 0.0, "LDA": 0.0, "HSE06-D3(BJ)": 0.0}, {"member": "AbbA BaaB AccA CaaC", "r²SCAN+rVV10": -18.0, "LDA": -30.2, "HSE06-D3(BJ)": -15.8}, {"member": "AbbA BccB AbbA BaaB", "r²SCAN+rVV10": -0.7, "LDA": -0.8, "HSE06-D3(BJ)": -0.7}, {"member": "AbbA BccB AbbA BccB", "r²SCAN+rVV10": -16.9, "LDA": -30.6, "HSE06-D3(BJ)": -14.8}, {"member": "AbbA BccB CaaC AbbA", "r²SCAN+rVV10": -52.9, "LDA": -91.0, "HSE06-D3(BJ)": -46.5}, {"member": "AbbA BccB CaaC AccA", "r²SCAN+rVV10": -35.7, "LDA": -60.9, "HSE06-D3(BJ)": -31.5}, {"member": "AbbA BccB CaaC BccB", "r²SCAN+rVV10": -17.6, "LDA": -30.1, "HSE06-D3(BJ)": -15.5}, {"member": "AbbA BccB CbbC AccA", "r²SCAN+rVV10": 0.0, "LDA": 0.0, "HSE06-D3(BJ)": 0.0}, {"member": "AbbA BccB CbbC BaaB", "r²SCAN+rVV10": -34.8, "LDA": -60.7, "HSE06-D3(BJ)": -30.5}, {"member": "AbbA BccB CbbC BccB", "r²SCAN+rVV10": -19.1, "LDA": -30.5, "HSE06-D3(BJ)": -17.0}, {"member": "AbbA CaaC AbbA BaaB", "r²SCAN+rVV10": -1.4, "LDA": -0.3, "HSE06-D3(BJ)": -1.4}, {"member": "AbbA CaaC AbbA BccB", "r²SCAN+rVV10": -17.5, "LDA": -30.2, "HSE06-D3(BJ)": -15.4}, {"member": "AbbA CaaC AccA CaaC", "r²SCAN+rVV10": 16.5, "LDA": 30.1, "HSE06-D3(BJ)": 14.3}, {"member": "AbbA CaaC AccA CbbC", "r²SCAN+rVV10": 0.0, "LDA": 0.0, "HSE06-D3(BJ)": 0.0}, {"member": "AbbA CaaC BccB CbbC", "r²SCAN+rVV10": 35.3, "LDA": 59.8, "HSE06-D3(BJ)": 31.0}], "agreement": {"margin": 2.0, "all methods": {"on_each_member's_sign": {"agree": 10, "disagree": 0, "too_close_to_tell": 5}, "on_each_pair's_order": {"agree": 84, "disagree": 0, "too_close_to_tell": 21}}, "LDA against r²SCAN+rVV10": {"on_each_member's_sign": {"agree": 10, "disagree": 0, "too_close_to_tell": 5}, "on_each_pair's_order": {"agree": 84, "disagree": 0, "too_close_to_tell": 21}, "mean_difference": -7.51, "mean_absolute_difference_as_percent_of_the_mean_size": 71.7, "mean_absolute_difference_in_changes_between_members_as_percent_of_their_mean_size": 72.9}, "HSE06-D3(BJ) against r²SCAN+rVV10": {"on_each_member's_sign": {"agree": 10, "disagree": 0, "too_close_to_tell": 5}, "on_each_pair's_order": {"agree": 85, "disagree": 0, "too_close_to_tell": 20}, "mean_difference": 1.27, "mean_absolute_difference_as_percent_of_the_mean_size": 12.0, "mean_absolute_difference_in_changes_between_members_as_percent_of_their_mean_size": 12.2}}}, {"quantity": "the binding energy per interface, in meV/Å²"}, {"quantity": "the gap, in eV", "methods_and_checks": ["Plane-wave PAW DFT in VASP, for free-standing layers with static nuclei, each in its method's own structure. Any values in HSE06 or the RPA are instead single points on the r²SCAN+rVV10 structures. Each layer's type of structure is assumed, and it may never have been made in that form. A stacking's letters are its planes' sites from the bottom, with capitals for the anions and a space between layers. A step is the electrostatic potential in the vacuum above less that below. r²SCAN+rVV10's steps are 10% off measured ones in bilayers and 20% in thicker stacks, for BN and dichalcogenides. It puts MoS₂'s above those of WS₂, MoSe₂ and WSe₂, where the one study of all four puts it lowest. Binding energies and gaps weren't checked against measurements. "], "members": [{"member": "AbbA BaaB AbbA BaaB", "r²SCAN+rVV10": 1.725, "LDA": 1.21, "HSE06": 2.137}, {"member": "AbbA BaaB AccA CaaC", "r²SCAN+rVV10": 1.717, "LDA": 1.209, "HSE06": 2.13}, {"member": "AbbA BccB AbbA BaaB", "r²SCAN+rVV10": 1.713, "LDA": 1.195, "HSE06": 2.126}, {"member": "AbbA BccB AbbA BccB", "r²SCAN+rVV10": 1.712, "LDA": 1.188, "HSE06": 2.125}, {"member": "AbbA BccB CaaC AbbA", "r²SCAN+rVV10": 1.706, "LDA": 1.187, "HSE06": 2.119}, {"member": "AbbA BccB CaaC AccA", "r²SCAN+rVV10": 1.714, "LDA": 1.196, "HSE06": 2.127}, {"member": "AbbA BccB CaaC BccB", "r²SCAN+rVV10": 1.708, "LDA": 1.183, "HSE06": 2.122}, {"member": "AbbA BccB CbbC AccA", "r²SCAN+rVV10": 1.716, "LDA": 1.201, "HSE06": 2.13}, {"member": "AbbA BccB CbbC BaaB", "r²SCAN+rVV10": 1.719, "LDA": 1.205, "HSE06": 2.132}, {"member": "AbbA BccB CbbC BccB", "r²SCAN+rVV10": 1.721, "LDA": 1.212, "HSE06": 2.134}, {"member": "AbbA CaaC AbbA BaaB", "r²SCAN+rVV10": 1.716, "LDA": 1.201, "HSE06": 2.129}, {"member": "AbbA CaaC AbbA BccB", "r²SCAN+rVV10": 1.711, "LDA": 1.194, "HSE06": 2.124}, {"member": "AbbA CaaC AccA CaaC", "r²SCAN+rVV10": 1.722, "LDA": 1.215, "HSE06": 2.134}, {"member": "AbbA CaaC AccA CbbC", "r²SCAN+rVV10": 1.722, "LDA": 1.212, "HSE06": 2.135}, {"member": "AbbA CaaC BccB CbbC", "r²SCAN+rVV10": 1.713, "LDA": 1.2, "HSE06": 2.126}], "agreement": {"margin": 0.01, "all methods": {"on_each_member's_sign": {"agree": 15, "disagree": 0}, "on_each_pair's_order": {"agree": 12, "disagree": 0, "too_close_to_tell": 93}}, "LDA against r²SCAN+rVV10": {"on_each_member's_sign": {"agree": 15, "disagree": 0}, "on_each_pair's_order": {"agree": 17, "disagree": 0, "too_close_to_tell": 88}, "mean_difference": -0.515, "mean_absolute_difference_as_percent_of_the_mean_size": 30.0, "mean_absolute_difference_in_changes_between_members_as_percent_of_their_mean_size": null}, "HSE06 against r²SCAN+rVV10": {"on_each_member's_sign": {"agree": 15, "disagree": 0}, "on_each_pair's_order": {"agree": 15, "disagree": 0, "too_close_to_tell": 90}, "mean_difference": 0.413, "mean_absolute_difference_as_percent_of_the_mean_size": 24.1, "mean_absolute_difference_in_changes_between_members_as_percent_of_their_mean_size": null}}}]}